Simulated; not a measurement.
{"formula": "KTi(SO4)2·H2O", "space_group": "P2_1/m", "property": "magnetic ground state among collinear orders", "method": {"name": "r²SCAN+U (U = 1.4 eV on Ti)", "program": "dft", "known_error": "On oxides and halides with a U in our tests, it told rightly whether a magnet has a net moment or is an antiferromagnet in 158 of 184, missed measured ordered moments by 0.3 μB on average, and gave an order to 10 of 11 that really have none. Its competing phases and elements may have used one too. Put on one zero, their energies agreed within 0.13 meV per atom in nine of ten, but about one magnetic run in fifty ended in another state."}, "notes": ["The moments are spins alone, and a site's is that within a sphere whose radius is about 0.4 of its atom's shortest bond.", "A U can give moments to a compound with one d electron that really has none, as it does the metal SrVO₃, and VO₂, whose ions really pair."], "caution": "Some of these results are doubtful; see the notes after them.", "values": {"magnetic_order": "ferromagnetic", "kind_of_order_is_decided_in_this_method": false, "net_moment_μB_per_formula_unit": 1.0, "magnetisation_T": 0.065, "site_moments_μB": {"Ti": 0.73}, "list_of_orders": [{"order": "spins opposed in half of the Ti–Ti pairs at 4.96 Å, half at 5.89 Å and half at 7.63 Å", "energy_meV_per_magnetic_atom": -0.5}, {"order": "spins opposed in all of the Ti–Ti pairs at 4.96 Å, none at 5.89 Å and none at 7.63 Å", "energy_meV_per_magnetic_atom": -0.2}, {"order": "spins opposed in all of the Ti–Ti pairs at 4.96 Å, none at 5.89 Å and all at 7.63 Å", "energy_meV_per_magnetic_atom": -0.2}, {"order": "spins opposed in all of the Ti–Ti pairs at 4.96 Å, all at 5.89 Å and all at 7.63 Å", "energy_meV_per_magnetic_atom": -0.2}, {"order": "parallel spins", "energy_meV_per_magnetic_atom": 0}]}, "structure": {"cell": {"a": 7.642, "b": 5.292, "c": 9.101, "beta": 101.56}, "sites": [["K", "2e", 0.0722, 0.25, 0.2183], ["Ti", "2e", 0.586, 0.25, 0.2342], ["H", "2e", 0.4775, 0.25, 0.5027], ["H", "2e", 0.6931, 0.25, 0.5363], ["S", "2e", 0.165, 0.25, 0.644], ["S", "2e", 0.6653, 0.25, 0.8854], ["O", "2e", 0.2496, 0.25, 0.514], ["O", "2e", 0.5625, 0.25, 0.0064], ["O", "2e", 0.5854, 0.25, 0.4593], ["O", "2e", 0.8567, 0.25, 0.9383], ["O", "2e", 0.9715, 0.25, 0.6079], ["O", "4f", 0.2267, 0.023, 0.7416], ["O", "4f", 0.3887, 0.523, 0.2116]], "relaxed_in": "r²SCAN+U (U = 1.4 eV on Ti)", "starting_structure": "a measured one from the Crystallography Open Database"}, "ground_state": {"method": "r²SCAN+U", "program": "dft", "energy_above_hull_meV_per_atom": 4}, "notes_on_the_results": {"notes": ["By their coarse meshes of k-points, the list's energies can be several meV off.", "The lowest orders that were compared lie within 1 meV per magnetic atom of each other, so in this method the crystal would order only below about 10 K, if at all, unless other pairs of spins couple more strongly.", "The magnetic order is undecided, since the lowest states are too close to rank with confidence. One of them has opposed spins and no net moment, and the values are for another.", "No state is clearly lower than this one, of those found from ten collinear starts. The list's distances and energies, per Ti, are from rougher runs with fewer k-points, on the structure relaxed from parallel spins. With the full k-points, and relaxed only where that promised a gain, the best other state lies 0.5 meV per Ti lower. That is so slight that parallel spins are shown by convention. The gap depends on the order: in r²SCAN+U and on the same k-points, another state, with opposed spins and no net moment, has a gap that is 0.18 eV wider. The list leaves out further states, from −0.2 up.", "The electrons with a U may settle in several states, and this is the lowest that a search found in this cell."]}}